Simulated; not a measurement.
{"formula": "Ti5TaRh4", "space_group": "P4/mmm", "property": "electric field gradients and quadrupole couplings", "method": {"name": "r²SCAN", "program": "dft", "known_error": "In our tests on 74 crystals, 83 quadrupole couplings of various elements lay typically 10% from the measured ones, and within 25% four times in five, though small ones can be far off."}, "notes": ["The gradients are for atoms at rest. Vzz is the tensor's principal value of largest size. A coupling is the size of eQVzz/h, for the isotope's tabulated quadrupole moment Q (Stone, IAEA, INDC(NDS)-0833, 2021). A site's number counts its element's sites in the structure's order.", "Spin–orbit coupling is left out, which can move the gradients at and beside Ta. In our tests it moved some heavy elements' by next to nothing, and Bi's in Bi₂Se₃ by over half."], "caution": "Some of these results are doubtful; see the notes after them.", "values": {"sites": {"Ti1": {"Vzz_1e21_V_per_m2": 0.73, "asymmetry": 0.0, "Vzz_axis": "along c", "isotope": "49Ti", "quadrupole_coupling_size_MHz": 4.37, "highest_NQR_line_MHz": 0.937}, "Ti2": {"Vzz_1e21_V_per_m2": 0.63, "asymmetry": 0.0, "Vzz_axis": "along c", "isotope": "49Ti", "quadrupole_coupling_size_MHz": 3.78, "highest_NQR_line_MHz": 0.809}, "Ti3": {"Vzz_1e21_V_per_m2": 0.12, "asymmetry": 0.0, "Vzz_axis": "along c", "isotope": "49Ti", "quadrupole_coupling_size_MHz": 0.728, "highest_NQR_line_MHz": 0.156}, "Ta": {"Vzz_1e21_V_per_m2": 28.1, "asymmetry": 0.0, "isotope": "181Ta", "quadrupole_coupling_size_MHz": 2151, "highest_NQR_line_MHz": 461}, "Rh1": {"Vzz_1e21_V_per_m2": -2.88, "asymmetry": 0.0}, "Rh2": {"Vzz_1e21_V_per_m2": -5.14, "asymmetry": 0.0}}}, "structure": {"cell": {"a": 3.128, "c": 15.575}, "sites": [["Ti", "1a", 0, 0, 0], ["Ti", "2g", 0, 0, 0.1931], ["Ti", "2g", 0, 0, 0.3898], ["Ta", "1d", 0.5, 0.5, 0.5], ["Rh", "2h", 0.5, 0.5, 0.0967], ["Rh", "2h", 0.5, 0.5, 0.2878]], "relaxed_in": "r²SCAN", "starting_structure": "a calculated one from the Alexandria database"}, "ground_state": {"method": "r²SCAN", "program": "dft", "energy_above_hull_meV_per_atom": 40, "magnetic_order": "none"}, "notes_on_the_results": {"notes": ["At Ti3, a coarser mesh of k-points changes the gradient by 15%.", "At Ta, Rh1 and Rh2, a coarser mesh of k-points may change the gradient by up to a quarter, or by 0.04 × 10²¹ V/m² where it is small."]}, "run_times": {"this_property": ["r²SCAN single point with electric field gradients (10 atoms, 2,646 k-points): 26 s on 16 vCPUs (AMD EPYC).", "r²SCAN single point with electric field gradients (10 atoms, 1,200 k-points): 34 s on 4 vCPUs (AMD EPYC).", "Together these used 9.2 vCPU-minutes."]}}